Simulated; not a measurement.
{"film": "amorphous In–Ga oxide (In:Ga = 1:1)", "defect": "an oxygen vacancy", "method": "Plane-wave PAW DFT in VASP 6.6.1, with the potentials In_d, Ga_d_GW, Zn, O and H, at 450 eV, in a periodic amorphous cell of about 72 metal atoms, made self-consistent at the one k-point (¼, ¼, ¼). Each run begins with a rough one in PBEsol, which in a charged cell gives a BRMIX warning, as it starts from neutral atoms. Every run is a single point at a structure that r²SCAN relaxed in our DFT code, in a cell that a learned potential had quenched. A defect's structure is a minimum from a search about one site. It needn't be the lowest there, nor its charge the stable one. The cell has one defect for about 100 O, and a uniform background cancels any charge. Its O are matched to the perfect film's by the least movement, which also names any vacant site, and a distance from the defect is from the nearest of that site and its H. The O K edge is the absorption of X-rays by one O's 1s electron, in the dipole approximation, as the mean of three polarisations. The cell is made self-consistent, without spin, with a whole 1s electron or half of one taken from that O and from the cell, in the meta-GGA r²SCAN or LAK. With that density held, the empty levels are found at four special k-points. A line's energy is its level, plus the cost in total energy of the whole hole in the same functional, plus one constant for each method, which puts crystalline ZnO's highest peak at 537.6 eV, the median of seven published spectra, which span 1.1 eV. Lines are Gaussians, 1 eV wide at half height, and there are no vibrations or excitations of a second electron. Everything is for 528 to 548 eV. The edge is where the cross-section first reaches 0.25 Mb, the mean energy is weighted by it, and a peak is a maximum that stands out by 3% of the highest. An initial-state shift is the depth of r²SCAN's 1s level with no hole, less the mean in the perfect cell. For that, the levels of the half of the atoms that lie furthest from the defect are aligned with the perfect cell's. The O is the hydroxyl's, or at a vacancy the one within 4 Å whose level the vacancy changes most, up or down. It's compared with the O at the same site of the perfect film. A film's spectrum would be the mean over all its O. The initial-state shifts aren't corrected for the charged defect's periodic images or background. In, Ga and Zn count as bonded to O within 2.65, 2.35 and 2.5 Å, and to H within 2.45, 2.2 and 2.25, and H to O within 1.3.", "film's_making": "The film is modelled by 8 cubic, periodic and stoichiometric cells of 180 atoms, with no surface and no hydrogen of their own. A learned potential cooled each from a melt, at 10 K/ps from 1,900 to 700 K, at no pressure. r²SCAN relaxed the cells to zero pressure, though a cube keeps a shear stress of about 1 GPa, and aged them: it put a vacancy (neutral, and +2) or a proton at each O, or a hydride beside each metal atom, relaxed, undid that and relaxed again, and kept any form that was over 0.04 eV lower with no O–O or metal–metal bond. A wider search can still find lower ones. A sputtered or ALD film isn't made so, and its structure may differ.", "known_errors": "At three sites in r²SCAN with a whole hole, a 3×3×3 mesh in place of the four k-points changed the cross-section by 1% on average, and moved the edge and peaks by at most 0.1 eV, though a faint peak can come or go. No larger cell was tried, and no second code has repeated a spectrum.", "lab_check": "Six measured peaks of crystalline β-Ga₂O₃, In₂O₃ and Mg(OH)₂ were compared with our nearest ones. On the scale that we had fixed beforehand, from the highest peaks of ZnO and MgO, r²SCAN's with a whole hole were 1.0 eV off on average, or 30% of the peaks' spacing, which misses our bar of 15%. That matched different peaks of MgO, so after seeing the spectra we set the scale here on ZnO alone. On it the miss is 0.5 eV (15%) with a whole hole in either functional, which is no fresh test. Half a hole does as well on the oxides, but gives no separate first peak in the hydroxide. The heights weren't checked, and we found no measured spectrum of a film like these or of a defect.", "series": "O K edges: oxygen vacancies in amorphous In–Ga oxide (In:Ga = 1:1)", "cell": {"name": "cell 2, site 133", "atoms_with_no_defect": "In36 Ga36 O108", "side_Å": 13.21, "film's_density_g/cm³": 6.02}, "charge": "+2", "metals_about_the_vacant_site_in_the_perfect_film": "In3Ga", "atoms_within_4_Å_of_the_defect_or_described_below,_by_their_numbers_in_this_cell,_xyz_in_Å": "the vacant site: 0.00 0.00 0.00; O 136: 1.73 0.66 -0.99; In 2: -1.36 1.75 0.17; Ga 37: 0.47 0.13 -2.24; O 142: -1.06 1.12 -1.77; In 26: -1.10 -2.19 -0.44; O 138: 0.01 1.88 1.69; In 10: 1.94 1.35 1.03; O 163: -0.86 -1.81 1.72; O 144: 0.11 -1.64 -2.08; O 98: -2.76 -0.90 -1.03; O 134: 3.47 -0.19 0.78; O 164: 1.90 3.24 -0.07; O 99: 1.41 -0.15 3.49; O 172: 0.20 -3.78 0.11; Ga 50: 3.10 -2.10 0.58; O 120: 2.05 -2.51 1.98; Ga 63: -2.52 -1.55 2.43; Ga 48: -2.94 0.33 -2.44; O 104: -3.19 1.78 1.19; Ga 61: 3.65 0.29 -1.18", "about_this_form": ["A wider search in r²SCAN has since found a lower form at this site and charge.", "The perfect film here is a lower form of the cell, to which the search for this defect led."], "O": "atom 138", "is": "the most changed O within 4 Å", "neighbours_(and_how_many_O_each_metal_has)": "Ga at 1.89 Å (4 O), In at 2.05 Å (4 O), In at 2.10 Å (5 O)", "from_the_defect_Å": 2.53, "in_the_perfect_film": "Ga at 1.81 Å (4 O), In at 2.12 Å (5 O), In at 2.12 Å (6 O)", "moved_from_there_Å": 0.22, "initial-state_shift_in_r²SCAN_eV": 0.95, "of_which_the_change_from_the_perfect_film_eV": 1.04, "absorption_in_the_perfect_film": {"cross-section_in_Mb_at_every_0.5_eV_from_528_eV": {"r²SCAN, whole hole": "0.00 0.00 0.00 0.00 0.00 0.01 0.03 0.10 0.26 0.48 0.69 0.89 0.92 0.90 0.86 0.70 0.63 0.77 0.89 0.90 0.82 0.73 0.67 0.57 0.48 0.43 0.38 0.34 0.34 0.37 0.41 0.41 0.38 0.40 0.40 0.38 0.39 0.42 0.44 0.44 0.40", "r²SCAN, half a hole": "0.00 0.00 0.00 0.00 0.01 0.02 0.07 0.16 0.28 0.41 0.62 0.81 0.81 0.86 0.88 0.75 0.74 0.89 1.04 1.07 1.00 0.97 0.89 0.78 0.69 0.57 0.46 0.43 0.43 0.47 0.49 0.46 0.46 0.47 0.45 0.44 0.46 0.50 0.51 0.48 0.43", "LAK, whole hole": "0.00 0.00 0.00 0.00 0.00 0.01 0.03 0.10 0.26 0.47 0.68 0.89 0.94 0.90 0.82 0.64 0.63 0.81 0.89 0.86 0.77 0.69 0.64 0.55 0.46 0.41 0.37 0.34 0.33 0.35 0.39 0.41 0.38 0.39 0.38 0.37 0.38 0.41 0.44 0.44 0.40"}, "peaks_in_eV_(and_Mb)": {"r²SCAN, whole hole": "533.8 (0.93), 537.3 (0.91), 543.2 (0.42), 547.2 (0.44)", "r²SCAN, half a hole": "534.8 (0.90), 537.3 (1.08), 542.8 (0.49), 546.9 (0.51)", "LAK, whole hole": "533.8 (0.94), 537.1 (0.89), 543.3 (0.41), 547.3 (0.45)"}, "edge_eV": {"r²SCAN, whole hole": 531.98, "r²SCAN, half a hole": 531.87, "LAK, whole hole": 531.97}, "mean_energy_eV": {"r²SCAN, whole hole": 538.74, "r²SCAN, half a hole": 539.01, "LAK, whole hole": 538.72}}, "absorption_with_the_defect": {"cross-section_in_Mb_at_every_0.5_eV_from_528_eV": {"r²SCAN, whole hole": "0.00 0.00 0.00 0.00 0.00 0.03 0.15 0.23 0.29 0.55 0.83 0.84 0.80 0.90 0.92 0.94 0.82 0.66 0.71 0.85 0.86 0.67 0.50 0.46 0.44 0.41 0.39 0.36 0.32 0.30 0.31 0.34 0.36 0.33 0.32 0.35 0.38 0.43 0.46 0.46 0.46", "r²SCAN, half a hole": "0.00 0.00 0.00 0.00 0.00 0.04 0.15 0.25 0.38 0.56 0.70 0.75 0.78 0.80 0.95 1.09 0.96 0.83 0.93 1.14 1.15 0.86 0.68 0.63 0.59 0.57 0.51 0.43 0.38 0.37 0.39 0.41 0.38 0.37 0.38 0.40 0.44 0.49 0.51 0.52 0.50", "LAK, whole hole": "0.00 0.00 0.00 0.00 0.00 0.06 0.19 0.22 0.28 0.57 0.83 0.81 0.79 0.89 0.92 0.92 0.76 0.61 0.70 0.85 0.83 0.65 0.48 0.45 0.43 0.41 0.38 0.35 0.31 0.30 0.31 0.33 0.34 0.32 0.32 0.35 0.37 0.41 0.44 0.44 0.45"}, "peaks_in_eV_(and_Mb)": {"r²SCAN, whole hole": "533.2 (0.87), 535.4 (0.95), 537.7 (0.88), 543.9 (0.36)", "r²SCAN, half a hole": "535.5 (1.09), 537.7 (1.19), 543.5 (0.41)", "LAK, whole hole": "533.2 (0.85), 535.3 (0.93), 537.7 (0.87), 544.0 (0.34)"}, "edge_eV": {"r²SCAN, whole hole": 531.82, "r²SCAN, half a hole": 531.47, "LAK, whole hole": 531.9}, "mean_energy_eV": {"r²SCAN, whole hole": 538.45, "r²SCAN, half a hole": 538.66, "LAK, whole hole": 538.39}}, "change_from_the_perfect_film_eV": {"edge": {"r²SCAN, whole hole": -0.16, "r²SCAN, half a hole": -0.39, "LAK, whole hole": -0.06}, "mean energy": {"r²SCAN, whole hole": -0.29, "r²SCAN, half a hole": -0.35, "LAK, whole hole": -0.33}}, "run_times": ["r²SCAN ground state, with core levels and field gradients, in VASP, 2 runs (179 to 180 atoms): 497 to 726 s each on 16 vCPUs (AMD EPYC, Intel Xeon).", "r²SCAN single point with a core hole, and its absorption at that density, in VASP, 2 runs (179 to 180 atoms): 2,059 to 2,306 s each on 16 vCPUs (AMD EPYC, Intel Xeon).", "r²SCAN single point with half a core hole, and its absorption at that density, in VASP, 2 runs (179 to 180 atoms): 2,440 to 3,263 s each on 16 vCPUs (AMD EPYC, Intel Xeon).", "LAK single point with a core hole, and its absorption at that density, in VASP, 2 runs (179 to 180 atoms): 2,550 to 2,878 s each on 16 vCPUs (AMD EPYC, Intel Xeon).", "LAK ground state, with core levels and field gradients, in VASP, 2 runs (179 to 180 atoms): 1,070 to 1,206 s each on 16 vCPUs (AMD EPYC)."]}